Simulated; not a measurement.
{"formula": "Zn3Fe2(SeO3)6", "space_group": "P2_1/c", "property": "relaxed structure and formation energy", "method": {"name": "r²SCAN+U (U = 2.5 eV on Fe)", "program": "dft", "known_error": "On oxides and halides with a U in our tests, it missed measured formation enthalpies by 0.03 eV per atom and volumes by 1% on average. Its competing phases and elements may have used one too. Put on one zero, their energies agreed within 0.13 meV per atom in nine of ten, but about one magnetic run in fifty ended in another state."}, "notes": ["A learned potential took the relaxation's first steps, and DFT finished it. No distortion of lower symmetry was looked for, except any that an order of spins or orbitals brings, so the crystal may be unstable against one.", "The hull is built from a list of measured and predicted phases of these elements, in the same method. Most of those were relaxed by a learned potential and then loosely by DFT, which in a few left the potential's cell as it was.", "The energies of the metals with a U, and of O₂, F₂ and Cl₂, each have a shift that is fitted to measured formation enthalpies.", "A label such as Zn1 counts that element's sites, in the structure's order.", "The formation energy is relative to hcp Zn, Fe's fitted energy, trigonal Se and O₂'s fitted energy.", "Our list of phases has no other structure of this formula, so none was compared.", "In our tests on oxides, the gap in r²SCAN with a U missed measured ones by 0.5 eV on average, and was about as often too wide as too narrow.", "r²SCAN+U can choose the wrong magnetic order, or give one to a crystal that really has none."], "structure": {"cell": {"a": 12.532, "b": 8.355, "c": 7.694, "beta": 96.36}, "sites": [["Zn", "2a", 0, 0, 0], ["Zn", "4e", 0.1216, 0.1011, 0.3826], ["Fe", "4e", 0.3282, 0.504, 0.1387], ["Se", "4e", 0.1048, 0.6805, 0.1827], ["Se", "4e", 0.2784, 0.0985, 0.0569], ["Se", "4e", 0.4543, 0.6986, 0.8631], ["O", "4e", 0.0007, 0.7396, 0.5449], ["O", "4e", 0.0257, 0.5274, 0.2409], ["O", "4e", 0.1634, 0.0422, 0.1414], ["O", "4e", 0.1759, 0.5885, 0.0318], ["O", "4e", 0.2516, 0.0191, 0.8556], ["O", "4e", 0.2509, 0.2006, 0.5138], ["O", "4e", 0.3669, 0.7308, 0.1951], ["O", "4e", 0.3864, 0.5307, 0.9131], ["O", "4e", 0.4507, 0.1135, 0.7532]], "relaxed_in": "r²SCAN+U (U = 2.5 eV on Fe)", "before_relaxation": {"source": "a measured one from the Crystallography Open Database", "space_group": "P2_1/c", "cell": {"a": 12.491, "b": 8.331, "c": 7.696, "beta": 95.96}, "sites": [["Zn", "2a", 0, 0, 0], ["Zn", "4e", 0.123, 0.102, 0.385], ["Fe", "4e", 0.3291, 0.5038, 0.1418], ["Se", "4e", 0.1049, 0.6795, 0.1826], ["Se", "4e", 0.2797, 0.098, 0.0584], ["Se", "4e", 0.4542, 0.6979, 0.8637], ["O", "4e", 0.0022, 0.7396, 0.5443], ["O", "4e", 0.0251, 0.5265, 0.2402], ["O", "4e", 0.1645, 0.0431, 0.1428], ["O", "4e", 0.1778, 0.5887, 0.0342], ["O", "4e", 0.2527, 0.0209, 0.8574], ["O", "4e", 0.2535, 0.2005, 0.5195], ["O", "4e", 0.3673, 0.7308, 0.1973], ["O", "4e", 0.3849, 0.53, 0.9142], ["O", "4e", 0.4519, 0.1122, 0.754]]}}, "values": {"formation_energy_eV_per_atom": -1.237, "energy_above_hull_meV_per_atom": 0, "band_gap_eV": 2.62, "gap_is_direct": false, "least_direct_gap_eV": 2.64, "density_g_per_cm3": 4.44, "volume_Å3_per_atom": 13.8, "magnetic_order": "antiferromagnetic", "kind_of_order_is_decided_in_this_method": true, "net_moment_μB_per_formula_unit": 0.0, "dimensions_of_bonding": 3, "is_polar": false, "nearest_neighbours_Å": {"Se–O": 1.68, "Fe–O": 1.95, "Zn–O": 1.99}, "neighbours": {"Zn1": "6 O (2 at 2.03, 2 at 2.07 and 2 at 2.24 Å) [ZnO₆ octahedron, uneven bonds, angles 75 to 105°]", "Zn2": "5 O at 1.99 to 2.15 Å", "Fe": "6 O at 1.95 to 2.14 Å [FeO₆ octahedron, angles 75 to 103°]", "Se1, Se2 and Se3": "3 O at 1.68 to 1.74 Å [SeO₃ trigonal pyramid]", "O1, O2 and O3": "1 Se at 1.71 to 1.72 Å and 2 Zn at 2.03 to 2.24 Å", "O4 and O6": "1 Se at 1.72 to 1.74 Å, 1 Zn at 1.99 to 2.03 Å and 1 Fe at 2.11 to 2.14 Å", "O5, O7, O8 and O9": "1 Se at 1.68 to 1.72 Å and 1 Fe at 1.95 to 2.02 Å (Se–O–Fe 122 to 137°)"}, "shortest_distances_of_other_pairs_Å": {"Zn–Fe": 3.2, "Zn–Zn": 3.27}, "lowest_mixture_of_other_formulas": [{"formula": "ZnFe2(SeO3)4", "space_group": "Pc", "share_of_atoms": 0.655, "formation_energy_eV_per_atom": -1.21, "structure_is_from": "the Materials Project"}, {"formula": "ZnSeO3", "space_group": "Pbca", "share_of_atoms": 0.345, "formation_energy_eV_per_atom": -1.282, "structure_is_from": "the Materials Project"}], "energy_above_that_mixture_meV_per_atom": -2}, "measured": ["Measured at 293 K: a = 12.491 Å, b = 8.331 Å, c = 7.696 Å and β = 95.96° (Acta Chemica Scandinavica, 1995; COD 1558110). The relaxed volume is 0.5% larger. In the measured cell, the relaxed fractional coordinates put every atom within 0.06 Å of its measured place.", "Measured on Zn3Fe2(SeO3)6 (monoclinic): density 4.46 g/cm³ (calculated from X-ray cell).", "Measured: volume 13.73 Å³/atom (293 K, diffraction)."], "notes_on_the_results": {"notes": ["Through its 6 O, Zn1 shares edges with 2 Zn, and corners with 2 Zn (Zn–O–Zn 132°) and 6 Se. Through its 5 O, Zn2 shares edges with 1 Zn, 1 Fe and 1 Se, and corners with 1 Zn (Zn–O–Zn 132°) and 3 Se. Through its 6 O, Fe shares an edge with 1 Zn, and corners with 6 Se. Through its 3 O, Se1 shares an edge with 1 Zn, and corners with 3 Zn and 1 Fe. Through its 3 O, Se2 shares corners with 3 Zn and 2 Fe. Through its 3 O, Se3 shares corners with 3 Fe.", "The relaxed crystal is itself among the listed phases, one from the Materials Project, and the Materials Project or the COD lists a sample in its space group.", "Occupations of the d shells' natural orbitals, out of 1 for each spin, with U = 2.5 eV on Fe: Fe, majority 1.00 × 2, 0.99 × 3 and minority 0.25, 0.23, 0.10, 0.09 × 2.", "The band gap is indirect, from Γ to the zone-boundary point k = (0, 0.5, 0.5). The least direct gap lies at Γ. Here k is in the reciprocal axes of the conventional cell."]}, "run_times": {"relaxation_and_ground_state": ["The learned potential PET-OMat, first guess at the structure, which DFT may not use (58 atoms): 10 s on 4 vCPUs (Intel Xeon).", "r²SCAN+U single point, 8 runs (spin-polarised): from 41 s (58 atoms, 18 k-points, light settings) to 2.8 min (116 atoms, 9 k-points, light settings) on 4 vCPUs, summing to 11 min.", "r²SCAN+U single point, 13 runs: from 13 s (58 atoms, 12 k-points, light settings) to 71 s (58 atoms, 60 k-points, spin-polarised) on 16 vCPUs, summing to 8.4 min.", "r²SCAN+U single point, 2 runs (spin-polarised): 4 s (116 atoms, 9 k-points, light settings) and 5 s (58 atoms, 60 k-points) on one H100 GPU.", "r²SCAN+U relaxation, 2 runs (58 atoms, spin-polarised): 52 s (12 k-points, 7 steps) and 86 s (24 k-points, 8 steps) on 16 vCPUs (AMD EPYC).", "r²SCAN+U search for the lowest filling of the orbitals (58 atoms, 4 k-points, spin-polarised, light settings): 3.1 min on 4 vCPUs (Intel Xeon 6975P-C).", "r²SCAN+U single point with band energies (58 atoms, 60 k-points, bands at 83 k-points, spin-polarised): 8 s on one H100 GPU.", "r²SCAN+U single point with band energies (58 atoms, 60 k-points, bands at 43 k-points, spin-polarised): 2.0 min on 16 vCPUs (AMD EPYC).", "Together these used 4.3 vCPU-hours and 16 s of an H100."]}}